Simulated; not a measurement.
{"formula": "Ag3PO4", "space_group": "P-43n", "property": "a calculation that gave no result", "of": {"calculation": "a search for hops corrected in HSE06", "settings": {"ion": "Ag", "by": "vacancy", "directions": 1}}, "method": {"name": "a search for hops corrected in HSE06, for the crystal as relaxed in r²SCAN", "program": "dft"}, "notes": ["The remaining notes are on the crystal's structure and ground state.", "A real form can lie above another if it is made at high pressure or temperature. DFT can also misrank two forms, as r²SCAN puts rutile above anatase, and hcp Co above bcc.", "r²SCAN puts Cu's and Ag's filled d levels too high, so such a compound's gap is typically 0.8 to 1.5 eV too narrow, and can close."], "caution": "The crystal's structure or ground state is in some doubt; see the notes after the results.", "structure": {"cell": {"a": 6.019}, "sites": [["Ag", "6c", 0.25, 0.5, 0], ["P", "2a", 0, 0, 0], ["O", "8e", 0.1488, 0.1488, 0.1488]], "relaxed_in": "r²SCAN", "starting_structure": "a measured one from the Crystallography Open Database"}, "ground_state": {"method": "r²SCAN", "program": "dft", "energy_above_hull_meV_per_atom": 12, "magnetic_order": "none"}, "notes_on_the_results": {"notes": ["No barrier is given for Ag by vacancies, since HSE06's saddle wasn't reached in 10 steps. The search ran in the learned potential PET-MAD, in a supercell of 64 atoms that repeats every 10.4 Å, with the crystal's lattice held. The vacancy is made by removing Ag⁺, against a uniform background charge. The lattice is r²SCAN's, and HSE06's own could give another barrier. r²SCAN by the DFT code ran first, and put the saddle that seems to limit the path at 0.01 eV above one form of the vacancy, which needn't be the lowest in r²SCAN, with no correction for the cell's size. That isn't HSE06's value. In PET-MAD the perfect supercell is slightly unstable: relaxed from small random shifts, its atoms end up to 0.39 Å from their sites, and its energy falls by 4.6 meV per atom, or 0.29 eV in all. The hops are those of the distorted supercell, with one of each kind standing for the rest. As the potential relaxes it in this supercell, without DFT, the vacancy is split, with one Ag between two empty sites that lie 3.01 Å apart (that Ag has 4 O at 2.26 to 2.57 Å, 1 more O at 2.88 Å and 4 P at 3.14 to 3.64 Å). It is 0.01 eV higher on a single site. In HSE06, the plain vacancy is the lowest, and the split vacancy is as low. Energies are counted from the vacancy's lowest form, and the potential's values, in the same supercell, are in brackets. Those values, all of the potential's other figures below and the lengths of the hops come from structures that the potential relaxed and DFT didn't. The vacancy's hops calculated in HSE06 are one from the split vacancy to the split vacancy, of 1.09 Å, with its saddle at 0.09 eV (0.07); one from the split vacancy to the plain vacancy, of 0.96 Å, at 0.39 eV (0.01). DFT's steps broke off before they had settled the saddle at 0.39 eV, so that energy is only the last step's, and is no result. The potential's own energies, on structures that it relaxed and DFT didn't, give 0.07 eV in this supercell. Taken as they stand, DFT's give a path along ⟨100⟩ at 0.39 eV. That figure comes from a run that broke down, so it is no result. In the supercell the potential has 0.07 eV for the saddle that limits its own easiest path, and on the same structures, with no atom moved, a second potential, PET-OMat, has 0.07 eV.", "The remaining notes are on the crystal's structure and ground state.", "The crystal lies 12 meV per atom above another structure of this formula, one built by analogy with a form of Ag₃VO₄, in space group C2/c."]}, "run_times": {"this_calculation": ["HSE06 single point, 19 runs: from 17 s (16 atoms, 54 k-points) to 1.7 min (63 atoms, 2×2×2 k-mesh, charged cell) on 16 vCPUs (AMD EPYC), summing to 26 min.", "r²SCAN single point (16 atoms, 54 k-points): 9 s on 4 vCPUs (AMD EPYC).", "The learned potential PET-MAD, relaxations and nudged elastic bands for a vacancy's hops, then single points of the smaller cell in PET-OMat (63 atoms, at least 18 paths, minima and saddles relaxed again with 255 atoms): 18 min on 16 vCPUs (AMD EPYC).", "The learned potential PET-MAD, finite-difference Hessian to precondition DFT's steps, 4 runs (63 atoms): 55 to 61 s each on 4 vCPUs (AMD EPYC), summing to 3.8 min.", "r²SCAN single point, 8 runs (63 atoms, 2×2×2 k-mesh, charged cell): 14 to 20 s each on 16 vCPUs (AMD EPYC), summing to 2.1 min.", "Together these used 13 vCPU-hours."]}}